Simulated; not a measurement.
{"formula": "ZnO", "space_group": "P6_3mc", "property": "self-trapping of a carrier as a small polaron", "of": {"carrier": "electron"}, "method": {"name": "r²SCAN supercell at one k-point, searched from several distortions in PBEsol, with the carrier's self-interaction avoided by taking its energy from an orbital of the distorted, neutral cell and its forces from a run with a twentieth of it", "program": "VASP 6.6.1, with our DFT code for the permittivities", "known_error": "In 34 cases in oxides and halides, of which only three were free holes, it agreed with measurement on whether a carrier traps itself."}, "notes": ["A starting distortion around a single atom was calculated for Zn, and for no other element.", "Only a few of the crystal's bonds and sites were distorted, so a trap elsewhere isn't ruled out.", "The remaining notes are on the crystal's structure and ground state.", "A crystal with this formula and space group has been made, but this one began from another, predicted structure, and needn't have the same arrangement of atoms.", "The gap of an oxide of Zn, Cd, In or tetravalent Sn in r²SCAN is often half the real one."], "values": {"trapping_energy_eV": 0.0}, "structure": {"cell": {"a": 3.224, "c": 15.732}, "sites": [["Zn", "2a", 0, 0, 0], ["Zn", "2b", "1/3", "2/3", 0.1665], ["Zn", "2b", "1/3", "2/3", 0.8333], ["O", "2a", 0, 0, 0.1252], ["O", "2b", "1/3", "2/3", 0.292], ["O", "2b", "1/3", "2/3", 0.9588]], "relaxed_in": "r²SCAN", "starting_structure": "a calculated one from the Open Quantum Materials Database"}, "ground_state": {"method": "r²SCAN", "program": "our DFT code", "energy_above_hull_meV_per_atom": 6, "magnetic_order": "none"}, "notes_on_the_results": {"notes": ["The supercell has 108 atoms, and its images lie 9.7 Å apart. In that cell, at one mean-value k-point, away from Γ, VASP relaxed four starting distortions with PBEsol, in which none bound the electron, and then the likeliest of them with r²SCAN. In r²SCAN, at that k-point, the undistorted cell's lowest empty orbital is 55% on O and 45% on Zn, counting only what lies within spheres about the atoms, which would miss much of it if it is s-like.", "No self-trapped electron was found. From the likeliest starting structure it spread too far to count as localised in both functionals, even when the forces that it exerts on the atoms were artificially increased. So the trapping energy is given as 0. A large polaron, wider than the cell, isn't ruled out.", "The remaining notes are on the crystal's structure and ground state.", "The crystal lies 6 meV per atom above another structure of this formula, a measured one (COD 2300450) in space group P6_3mc too but with its atoms arranged differently."]}, "run_times": {"this_property": ["Our DFT code, r²SCAN single point (12 atoms, 98 k-points): 8 s on 4 vCPUs (AMD EPYC).", "Our DFT code, r²SCAN DFPT Γ-point phonons, permittivity and Born charges with their ground state (12 atoms, 200 k-points, 675-point k-mesh for the density and further k-points of its own for the field's response): 90 s on 16 vCPUs (AMD EPYC)."]}}